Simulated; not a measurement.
{"formula": "BaIn6Sn2", "space_group": "P4/mmm", "property": "optical response and colour of a metal", "method": {"name": "r²SCAN", "program": "dft", "known_error": "In our tests on 21 metals, its reflectance near 633 nm missed the measured one by 4 percentage points in the median, but by 19 to 28 in copper, TiN and AuAl₂, and in an earlier test by 38 in VN."}, "notes": ["The spectrum is that of independent particles, without local fields or spin–orbit coupling. The free electrons' damping isn't calculated, but taken as 0.1 eV. The transitions between bands are smeared by 0.1 eV, and their lifetimes, which would smooth peaks and dips, are left out.", "A reflectance is a flat surface's at normal incidence, and the colour is that of its mirror reflection in daylight. They and ε are means over polarisations. The film is free-standing and has that mean ε, and the sunlight is AM1.5G. The sphere is far smaller than the wavelength, and a value for a range is a mean over photon energy. The dip is the lowest clear local minimum from 390 to 750 nm, and its place is only rough.", "The lowest plasmon is taken as the first energy at which ε₁ rises through zero with an ε₂ under 2, or under 5 if that zero is sharp. The strongest peak of energy loss can lie far higher. Over 8 eV ε₁ often grazes zero, so the plasmon can be many eV wide, and another zero could have counted. Its energy hasn't been tested against measurement.", "The remaining notes are on the crystal's structure and ground state.", "r²SCAN puts grey tin, the reference for Sn, about 0.1 eV per atom too far below white tin, the metal (against the real difference in Mehl et al., arXiv:2010.07168). So a metal's formation energy can be about 0.1 eV too high for each Sn atom, as our fit to measured intermetallics also finds, with a wide scatter. That changes its energy above the hull only where elemental Sn is a competing phase."], "structure": {"cell": {"a": 4.781, "c": 11.642}, "sites": [["Ba", "1a", 0, 0, 0], ["In", "1b", 0, 0, 0.5], ["In", "1d", 0.5, 0.5, 0.5], ["In", "4i", 0, 0.5, 0.296], ["Sn", "2h", 0.5, 0.5, 0.1277]], "relaxed_in": "r²SCAN", "starting_structure": "a calculated one from the Alexandria database"}, "values": {"unscreened_plasma_energy_of_free_electrons_eV": 4.87, "least_unscreened_plasma_energy_over_polarisations_eV": 4.61, "polarisation_of_plasmon_and_onset": "none, as they are those of the mean ε", "lowest_plasmon_eV": 10.93, "interband_onset_eV": null, "reflectance_percent": {"450 nm": 73, "550 nm": 76, "633 nm": 76, "650 nm": 75}, "permittivity_at_633_nm": {"ε1": -24, "ε2": 27}, "dip_in_reflectance": {"wavelength_nm": 460, "reflectance_percent": 72}, "interband_ε2": {"0.5 eV": 113, "0.75 eV": 90, "1 eV": 81, "1.25 eV": 53, "1.5 eV": 40, "2 eV": 25, "3 eV": 11, "5 eV": 2.2}, "plasmonic_quality_−ε1/ε2_at_633_nm": 0.87, "colour_CIELAB": {"L*": 90, "a*": -1, "b*": 2, "C*": 2}, "sunlight_absorbed_by_an_opaque_piece_percent": 23, "daylight_through_a_10_nm_film_percent": 16, "width_of_hyperbolic_range_eV": 0.0, "absorption_of_a_small_sphere_in_water_um2_per_um3": {"400 to 700 nm": 9.6, "700 to 1350 nm": 2.4}, "mean_interband_ε2_from_800_to_2500_nm": 74}, "ground_state": {"method": "r²SCAN", "program": "dft", "energy_above_hull_meV_per_atom": 93, "magnetic_order": "none"}, "notes_on_the_results": {"notes": ["The free electrons' plasma energy is 4.87 eV (5.0 across c and 4.6 along c). With the transitions between bands, the lowest plasmon lies at 10.93 eV, where the mean ε₁ rises through zero and ε₂, with the free electrons' part, is 0.22.", "The mean ε₂ of the transitions between bands is already over 1 at 0.3 eV, the lowest energy that is looked at, so no onset is given. A clear window, in which it stays under 1 just above the plasmon, is looked for only where the plasmon lies under 5 eV.", "At 633 nm, depending on the polarisation, it reflects 73% across c and 81% along c, a contrast of 7 points by the unrounded values.", "The absorption of a small sphere of it in water has no strong, clear peak between 0.5 and 5 eV, but rises to 127 μm² per μm³ by 5 eV. The sphere's plasmon needs ε₁ near −3.5 and a small ε₂."]}, "run_times": {"this_property": ["r²SCAN single point with independent-particle optics (9 atoms, 256 k-points, 128-point k-mesh for the optics, 138 bands, k·p interpolation between the k-points): 1.9 min on 4 vCPUs (AMD EPYC)."]}}